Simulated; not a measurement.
{"formula": "GdMnGe2O7", "space_group": "Cmme", "property": "infrared spectrum", "method": {"name": "r²SCAN+U (U = 1.7 eV on Mn), from the harmonic vibrations at Γ and the Born charges, with those charges from Berry phases, and with the electronic permittivity in HSE06", "program": "dft", "known_error": "In our tests of r²SCAN on 200 measured infrared and Raman lines of 41 crystals, half of the frequencies were within 1.6% and nine in ten within 7%, soft ones worst, but no intensity was compared with a measurement; none of those tests was on a magnet."}, "notes": ["In our tests HSE06's electronic permittivity was 5% below the measured one in MnO, and 7 to 25% below PBEsol+U's in four oxides.", "By symmetry, the optical modes are 8Ag + 6B1g + 7B2g + 9B3g, seen in Raman spectra alone; 10B1u + 9B2u + 8B3u, seen in infrared spectra alone; and 6Au, seen in neither.", "Only a few kinds of bond are examined in naming a mode's motion, so it may also stretch others.", "The magnetic order has less symmetry than the atoms, and the modes are averaged over its domains, so any splitting that it causes is left out.", "The lines are at their harmonic, transverse frequencies. Stability away from Γ wasn't calculated. Intensities are areas, averaged over directions and for a mole of the formula as it's written. A relative one has the largest as 100, and is null where symmetry forbids the line. Brackets give the direction of the field that is absorbed. Only the main shares of the kinetic energy are given.", "The remaining notes are on the crystal's structure and ground state.", "In our tests on oxides, the gap in r²SCAN with a U missed measured ones by 0.5 eV on average, and was about as often too wide as too narrow.", "r²SCAN+U can choose the wrong magnetic order, or give one to a crystal that really has none."], "caution": "Some of these results are doubtful; see the notes after them.", "values": {"infrared_active_lines": 27, "strongest_line_cm-1": 731, "its_intensity_km_per_mol": 1502, "total_intensity_km_per_mol": 8337, "highest_polar_longitudinal_frequency_cm-1": 862, "lines": [{"frequency_cm-1": 90, "symmetry": "B3u (∥ a)", "relative_intensity": 0, "raman_active": false, "kinetic_energy": "Mn 74%, O 16%"}, {"frequency_cm-1": 91, "symmetry": "B3g", "relative_intensity": null, "raman_active": true, "kinetic_energy": "Ge 61%, Gd 27%"}, {"frequency_cm-1": 112, "symmetry": "B1g", "relative_intensity": null, "raman_active": true, "kinetic_energy": "Gd 91%"}, {"frequency_cm-1": 126, "symmetry": "B2g", "relative_intensity": null, "raman_active": true, "kinetic_energy": "Gd 66%, Ge 25%"}, {"frequency_cm-1": 135, "symmetry": "B1u (∥ c)", "relative_intensity": 0, "raman_active": false, "kinetic_energy": "Mn 67%, Gd 23%"}, {"frequency_cm-1": 139, "symmetry": "B3u (∥ a)", "relative_intensity": 2, "raman_active": false, "kinetic_energy": "Gd 54%, Ge 24%"}, {"frequency_cm-1": 144, "symmetry": "B1g", "relative_intensity": null, "raman_active": true, "kinetic_energy": "O 62%, Ge 37%"}, {"frequency_cm-1": 149, "symmetry": "Au", "relative_intensity": null, "raman_active": false, "kinetic_energy": "Ge 61%, O 25%"}, {"frequency_cm-1": 167, "symmetry": "B2u (∥ b)", "relative_intensity": 1, "raman_active": false, "kinetic_energy": "Ge 39%, O 31%, Gd 30%"}, {"frequency_cm-1": 172, "symmetry": "B1u (∥ c)", "relative_intensity": 13, "raman_active": false, "kinetic_energy": "Gd 40%, Mn 27%, O 22%"}, {"frequency_cm-1": 187, "symmetry": "B3g", "relative_intensity": null, "raman_active": true, "kinetic_energy": "Gd 68%, Ge 20%"}, {"frequency_cm-1": 190, "symmetry": "B2u (∥ b)", "relative_intensity": 5, "raman_active": false, "kinetic_energy": "O 40%, Ge 40%"}, {"frequency_cm-1": 195, "symmetry": "B2g", "relative_intensity": null, "raman_active": true, "kinetic_energy": "O 36%, Ge 35%, Gd 29%"}, {"frequency_cm-1": 207, "symmetry": "B3u (∥ a)", "relative_intensity": 32, "raman_active": false, "kinetic_energy": "O 70%, Mn 28%"}, {"frequency_cm-1": 208, "symmetry": "Au", "relative_intensity": null, "raman_active": false, "kinetic_energy": "O 62%, Mn 34%"}, {"frequency_cm-1": 210, "symmetry": "Ag", "relative_intensity": null, "raman_active": true, "kinetic_energy": "Ge 74%, O 26%"}, {"frequency_cm-1": 222, "symmetry": "B1u (∥ c)", "relative_intensity": 6, "raman_active": false, "kinetic_energy": "O 69%, Ge 18%"}, {"frequency_cm-1": 223, "symmetry": "B1g", "relative_intensity": null, "raman_active": true, "kinetic_energy": "O 52%, Ge 40%"}, {"frequency_cm-1": 245, "symmetry": "B2u (∥ b)", "relative_intensity": 34, "raman_active": false, "kinetic_energy": "O 44%, Ge 38%"}, {"frequency_cm-1": 246, "symmetry": "B3g", "relative_intensity": null, "raman_active": true, "kinetic_energy": "Ge 68%, O 29%"}, {"frequency_cm-1": 251, "symmetry": "B1u (∥ c)", "relative_intensity": 7, "raman_active": false, "kinetic_energy": "Ge 52%, O 40%"}, {"frequency_cm-1": 270, "symmetry": "B2g", "relative_intensity": null, "raman_active": true, "kinetic_energy": "O 93%"}, {"frequency_cm-1": 274, "symmetry": "Ag", "relative_intensity": null, "raman_active": true, "kinetic_energy": "Ge 78%, O 22%"}, {"frequency_cm-1": 294, "symmetry": "B3g", "relative_intensity": null, "raman_active": true, "kinetic_energy": "O 85%"}, {"frequency_cm-1": 297, "symmetry": "B2u (∥ b)", "relative_intensity": 6, "raman_active": false, "kinetic_energy": "Mn 39%, O 26%, Ge 24%"}, {"frequency_cm-1": 314, "symmetry": "B2g", "relative_intensity": null, "raman_active": true, "kinetic_energy": "O 94%"}, {"frequency_cm-1": 319, "symmetry": "B3u (∥ a)", "relative_intensity": 0, "raman_active": false, "kinetic_energy": "O 91%"}, {"frequency_cm-1": 332, "symmetry": "B1u (∥ c)", "relative_intensity": 25, "raman_active": false, "kinetic_energy": "O 90%"}, {"frequency_cm-1": 334, "symmetry": "B1g", "relative_intensity": null, "raman_active": true, "kinetic_energy": "O 92%"}, {"frequency_cm-1": 348, "symmetry": "B3u (∥ a)", "relative_intensity": 1, "raman_active": false, "kinetic_energy": "Mn 53%, O 27%, Ge 20%"}, {"frequency_cm-1": 365, "symmetry": "B1u (∥ c)", "relative_intensity": 8, "raman_active": false, "kinetic_energy": "Mn 61%, Ge 24%"}, {"frequency_cm-1": 369, "symmetry": "Au", "relative_intensity": null, "raman_active": false, "kinetic_energy": "O 69%, Mn 15%, Ge 15%"}, {"frequency_cm-1": 372, "symmetry": "B3u (∥ a)", "relative_intensity": 60, "raman_active": false, "kinetic_energy": "O 86%"}, {"frequency_cm-1": 373, "symmetry": "Au", "relative_intensity": null, "raman_active": false, "kinetic_energy": "O 82%"}, {"frequency_cm-1": 383, "symmetry": "B1g", "relative_intensity": null, "raman_active": true, "kinetic_energy": "O 97%"}, {"frequency_cm-1": 388, "symmetry": "B3g", "relative_intensity": null, "raman_active": true, "kinetic_energy": "O 97%"}, {"frequency_cm-1": 393, "symmetry": "B2u (∥ b)", "relative_intensity": 2, "raman_active": false, "kinetic_energy": "O 99%"}, {"frequency_cm-1": 396, "symmetry": "Ag", "relative_intensity": null, "raman_active": true, "kinetic_energy": "O 98%"}, {"frequency_cm-1": 417, "symmetry": "Ag", "relative_intensity": null, "raman_active": true, "kinetic_energy": "O 95%"}, {"frequency_cm-1": 435, "symmetry": "B2g", "relative_intensity": null, "raman_active": true, "kinetic_energy": "O 80%, Ge 19%"}, {"frequency_cm-1": 451, "symmetry": "B3g", "relative_intensity": null, "raman_active": true, "kinetic_energy": "O 93%"}, {"frequency_cm-1": 460, "symmetry": "B3u (∥ a)", "relative_intensity": 0, "raman_active": false, "kinetic_energy": "O 87%"}, {"frequency_cm-1": 480, "symmetry": "B1u (∥ c)", "relative_intensity": 6, "raman_active": false, "kinetic_energy": "O 86%"}, {"frequency_cm-1": 504, "symmetry": "B2u (∥ b)", "relative_intensity": 85, "raman_active": false, "kinetic_energy": "O 65%, Mn 34%"}, {"frequency_cm-1": 505, "symmetry": "B2g", "relative_intensity": null, "raman_active": true, "kinetic_energy": "O 98%"}, {"frequency_cm-1": 538, "symmetry": "Ag", "relative_intensity": null, "raman_active": true, "kinetic_energy": "O 81%, Ge 19%", "motion": "stretches Ge–O"}, {"frequency_cm-1": 545, "symmetry": "B1u (∥ c)", "relative_intensity": 17, "raman_active": false, "kinetic_energy": "O 78%, Ge 20%", "motion": "stretches Ge–O"}, {"frequency_cm-1": 561, "symmetry": "Ag", "relative_intensity": null, "raman_active": true, "kinetic_energy": "O 96%"}, {"frequency_cm-1": 583, "symmetry": "Au", "relative_intensity": null, "raman_active": false, "kinetic_energy": "O 73%, Mn 22%"}, {"frequency_cm-1": 671, "symmetry": "B1g", "relative_intensity": null, "raman_active": true, "kinetic_energy": "O 90%", "motion": "stretches Ge–O"}, {"frequency_cm-1": 679, "symmetry": "B3u (∥ a)", "relative_intensity": 75, "raman_active": false, "kinetic_energy": "O 89%", "motion": "stretches Ge–O"}, {"frequency_cm-1": 686, "symmetry": "B3g", "relative_intensity": null, "raman_active": true, "kinetic_energy": "O 91%", "motion": "stretches Ge–O"}, {"frequency_cm-1": 703, "symmetry": "B2u (∥ b)", "relative_intensity": 40, "raman_active": false, "kinetic_energy": "O 89%", "motion": "stretches Ge–O"}, {"frequency_cm-1": 725, "symmetry": "Au", "relative_intensity": null, "raman_active": false, "kinetic_energy": "O 90%", "motion": "stretches Ge–O"}, {"frequency_cm-1": 731, "symmetry": "B1u (∥ c)", "relative_intensity": 100, "raman_active": false, "kinetic_energy": "O 80%, Ge 19%", "motion": "stretches Ge–O"}, {"frequency_cm-1": 753, "symmetry": "B2u (∥ b)", "relative_intensity": 20, "raman_active": false, "kinetic_energy": "O 86%", "motion": "stretches Ge–O"}, {"frequency_cm-1": 761, "symmetry": "B3g", "relative_intensity": null, "raman_active": true, "kinetic_energy": "O 83%, Ge 17%", "motion": "stretches Ge–O"}, {"frequency_cm-1": 779, "symmetry": "B1u (∥ c)", "relative_intensity": 6, "raman_active": false, "kinetic_energy": "O 94%", "motion": "stretches Ge–O"}, {"frequency_cm-1": 779, "symmetry": "B3g", "relative_intensity": null, "raman_active": true, "kinetic_energy": "O 97%", "motion": "stretches Ge–O"}, {"frequency_cm-1": 780, "symmetry": "Ag", "relative_intensity": null, "raman_active": true, "kinetic_energy": "O 93%", "motion": "stretches Ge–O"}, {"frequency_cm-1": 792, "symmetry": "B2g", "relative_intensity": null, "raman_active": true, "kinetic_energy": "O 89%", "motion": "stretches Ge–O"}, {"frequency_cm-1": 795, "symmetry": "B2u (∥ b)", "relative_intensity": 2, "raman_active": false, "kinetic_energy": "O 96%", "motion": "stretches Ge–O"}, {"frequency_cm-1": 814, "symmetry": "Ag", "relative_intensity": null, "raman_active": true, "kinetic_energy": "O 89%", "motion": "stretches Ge–O"}]}, "structure": {"cell": {"a": 7.867, "b": 13.531, "c": 4.751}, "sites": [["Gd", "4a", 0.25, 0, 0], ["Mn", "4e", 0.25, 0.25, 0], ["Ge", "8m", 0, 0.137, 0.4802], ["O", "4g", 0, 0.25, 0.685], ["O", "8m", 0, 0.0468, 0.7391], ["O", "16o", 0.1726, 0.1459, 0.2421]], "relaxed_in": "r²SCAN+U (U = 1.7 eV on Mn)", "starting_structure": "a calculated one from the Materials Project"}, "ground_state": {"method": "r²SCAN+U", "program": "dft", "energy_above_hull_meV_per_atom": 0, "magnetic_order": "antiferromagnetic", "kind_of_order_is_decided_in_this_method": false}, "notes_on_the_results": {"notes": ["The second strongest line, at 504 cm⁻¹, is 85% as strong as the strongest, so a small error could make them change places.", "The Born charges, as means over directions and each element's atoms, are 4.05 for Gd, 3.22 for Mn, 3.81 for Ge and −2.13 for O. A line's dipole needn't follow from the mean Born charges, since their principal values run from 3.31 to 4.78 for Gd, from 2.38 to 3.73 for Mn and from −3.08 to −1.38 for O.", "The remaining notes are on the crystal's structure and ground state.", "The magnetic order is undecided, since the lowest states are too close to rank with confidence."]}, "run_times": {"this_property": ["r²SCAN+U finite-difference Γ-point phonons with their ground state (22 atoms, 60 k-points, spin-polarised): 14 min on 16 vCPUs (AMD EPYC).", "r²SCAN+U single point with Berry-phase polarisation, 39 runs (22 atoms, 96 k-points, spin-polarised): 21 to 39 s each on 16 vCPUs, summing to 20 min.", "HSE06 single point (22 atoms, 24 k-points, spin-polarised): 4.0 min on 16 vCPUs (AMD EPYC).", "HSE06 DFPT permittivity and Born charges with their ground state (22 atoms, 24 k-points, further k-points of its own for the field's response, spin-polarised): 6.5 min on 32 vCPUs (AMD EPYC).", "Together these used 14 vCPU-hours."]}}